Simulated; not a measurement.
{"formula": "K5AmO6", "space_group": "C2/m", "property": "refractive index and optical absorption", "method": {"name": "r²SCAN by independent particles, moved to HSE06's gap, without excitons, local fields, phonons or spin–orbit coupling", "program": "dft", "known_error": "We have no test on magnets, and in our tests on 54 other crystals with direct gaps over 1.2 eV, it missed the refractive index measured below the gap by 3% on average."}, "notes": ["Spin–orbit coupling, which is left out, splits a partly filled f shell, and may change the gap and this spectrum markedly.", "The onsets share the error of HSE06's gap. We have no test on such magnets, and in our tests on four magnetic dioxides of actinides HSE06 missed the measured gap by 0.3 eV on average.", "Coordinates of k are in the reciprocal axes of the conventional cell.", "The remaining notes are on the crystal's structure and ground state.", "Nearly all the compounds of Am from which the hull is built are copies of like elements' compounds, so a missing competing phase is likelier than usual.", "A partly filled 5f shell has several states in r²SCAN, and a calculation can end in one that is up to 0.1 eV per atom above the lowest, with another gap and another ranking of the magnetic orders. In our tests against measurement, r²SCAN bound trivalent americium too weakly, by about 0.8 eV for each Am atom, and tetravalent by 0.4. So it can make americium divalent where it really isn't.", "r²SCAN puts the filled 5f levels of americium too high and the empty ones too low, so the real gap may be much wider than r²SCAN's, as it was by 1.5 to 2 eV in our tests of three dioxides.", "r²SCAN can choose the wrong magnetic order, or give one to a crystal that really has none."], "caution": "Some of these results are doubtful; see the notes after them.", "structure": {"cell": {"a": 6.5, "b": 11.088, "c": 6.331, "beta": 110.68}, "sites": [["K", "2a", 0, 0, 0], ["K", "4g", 0, 0.3286, 0], ["K", "4h", 0, 0.1661, 0.5], ["Am", "2d", 0, 0.5, 0.5], ["O", "4i", 0.3155, 0, 0.6952], ["O", "8j", 0.1961, 0.3704, 0.7029]], "relaxed_in": "r²SCAN", "starting_structure": "a guess, made by putting other elements into another crystal's structure, with its cell estimated from like compounds, by learned potentials and a fit to DFT's volumes"}, "values": {"refractive_index_at_long_wavelengths": 1.89, "electronic_permittivity": 3.57, "refractive_index_at_589_nm": 2.1, "refractive_index_at_589_nm_by_polarisation": {"perpendicular to the ab plane": 2.02, "along b": 2.13, "along a": 2.16}, "birefringence_at_long_wavelengths": 0.029, "birefringence_at_589_nm": 0.136, "abbe_number": null, "onset_of_direct_absorption_at_1_per_μm_eV": 2.12, "onset_above_band_gap_eV": 0.05, "onset_of_direct_absorption_at_10_per_μm_eV": 3.01, "direct_absorption_at_589_nm_per_μm": 0, "efficiency_of_an_ideal_solar_cell_0.5_μm_thick_by_direct_absorption_percent": 6.6}, "ground_state": {"method": "r²SCAN", "program": "dft", "energy_above_hull_meV_per_atom": 0, "magnetic_order": "ferromagnetic", "kind_of_order_is_decided_in_this_method": false}, "notes_on_the_results": {"notes": ["Every transition is moved up by 1.51 eV, which makes the least direct gap 2.12 eV, as in HSE06. The band gap in HSE06 is 2.07 eV, and without phonons nothing is absorbed between the two.", "The transition across r²SCAN's least direct gap, at the zone-boundary point k = (0.5, 0.5, −0.5), is forbidden or nearly so: its Kane energy 2|p|²/m is under 0.01 eV. No transition at that point up to 3.0 eV higher has a mean Kane energy of 1 eV.", "Up to 9 eV, the mean ε₂, smoothed by 0.1 eV, has 5 peaks, of which the lowest in energy and the most prominent are 3.3 at 3.2 eV, 2.4 at 4.3 eV, 4.7 at 5.7 eV and 5.0 at 6.4 eV.", "The mean index rises by 0.0829 from 656 to 486 nm, for an Abbe number of 13.4, which doesn't count, since the crystal absorbs at or near those wavelengths.", "Sunlight (AM1.5G) offers 13.1 mA/cm² above the band gap of 2.07 eV, of which a film 500 nm thick on a mirror, with no reflection at its front, absorbs 4.1. With only the radiative loss of a perfect absorber with that gap, a film's efficiency would be 6.6%. That is as uncertain as the absorption near the edge.", "The shift exceeds the gap that it corrects, so the strength of the absorption near the edge is uncertain. Where that absorption is strong, the index is uncertain too, even at long wavelengths. In a magnet one shift for all transitions is crude, and those within an ion's own shell, which colour many such crystals, are missing. With Am, spin–orbit coupling could lower the edge by anything from almost nothing to about 1.2 eV, and no value from this spectrum is corrected for that. If p, d or f levels of Am form a band edge, spin–orbit coupling mixes them, which can brighten a weak or forbidden transition, though not one that parity forbids. r²SCAN misplaces the f levels of Am, so the transitions from or to them are unreliable.", "The remaining notes are on the crystal's structure and ground state.", "The ground state's moments on americium are the spins alone, without the orbital moments that spin–orbit coupling brings. The real moments on americium, and their order, may be quite different, or they may vanish.", "The magnetic order is undecided, since the lowest states are too close to rank with confidence.", "The gap depends on the order: in r²SCAN and on the same k-points, another state, with opposed spins and no net moment, has a gap that is 0.06 eV wider.", "Spin–orbit coupling takes the ground state's largest spin moment from 2.45 to 0.23 μB."]}, "run_times": {"this_property": ["HSE06 single point with band energies (12 atoms, 36 k-points, bands at 6 k-points, spin-polarised): 4.8 min on 16 vCPUs (Intel Xeon).", "PBEsol+U single point, 2 runs (12 atoms, 18 k-points, spin-polarised): 17 to 19 s each on 4 vCPUs (Intel Xeon).", "PBEsol+U search for the lowest filling of the orbitals (12 atoms, 18 k-points, spin-polarised, light settings): 56 s on 4 vCPUs (Intel Xeon).", "HSE06 single point (12 atoms, 36 k-points, spin-polarised): 4.2 min on 16 vCPUs (Intel Xeon).", "r²SCAN single point with independent-particle optics, 2 runs (12 atoms, 192 k-points, spin-polarised): 64 s (1 k-point for the optics, 29 empty bands) and 9.7 min (55 empty bands, k·p interpolation between the k-points) on 16 vCPUs (Intel Xeon).", "Together these used 5.4 vCPU-hours."]}}